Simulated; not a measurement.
{"formula": "Sc5SeS4", "space_group": "Immm", "property": "optical response and colour of a metal", "method": {"name": "r²SCAN", "program": "dft", "known_error": "In our tests on 21 metals, its reflectance near 633 nm missed the measured one by 4 percentage points in the median, but by 19 to 28 in copper, TiN and AuAl₂, and in an earlier test by 38 in VN."}, "notes": ["The spectrum is that of independent particles, without local fields or spin–orbit coupling. The free electrons' damping isn't calculated, but taken as 0.1 eV. The transitions between bands are smeared by 0.1 eV, and their lifetimes, which would smooth peaks and dips, are left out.", "A reflectance is a flat surface's at normal incidence, and the colour is that of its mirror reflection in daylight. They and ε are means over polarisations. The film is free-standing and has that mean ε, and the sunlight is AM1.5G. The sphere is far smaller than the wavelength, and a value for a range is a mean over photon energy. The dip is the lowest clear local minimum from 390 to 750 nm, and its place is only rough.", "The lowest plasmon is taken as the first energy at which ε₁ rises through zero with an ε₂ under 2, or under 5 if that zero is sharp. The strongest peak of energy loss can lie far higher."], "caution": "The crystal's structure or ground state is in some doubt; see the notes after the results.", "structure": {"cell": {"a": 3.714, "b": 5.268, "c": 18.603}, "sites": [["Sc", "2a", 0, 0, 0], ["Sc", "4i", 0, 0, 0.1997], ["Sc", "4i", 0, 0, 0.3928], ["Se", "2d", 0.5, 0, 0.5], ["S", "4j", 0.5, 0, 0.1002], ["S", "4j", 0.5, 0, 0.2975]], "relaxed_in": "r²SCAN", "starting_structure": "a calculated one from the Alexandria database"}, "values": {"unscreened_plasma_energy_of_free_electrons_eV": 5.88, "least_unscreened_plasma_energy_over_polarisations_eV": 5.47, "polarisation_of_plasmon_and_onset": "along b", "lowest_plasmon_eV": 2.75, "interband_onset_eV": null, "width_of_clear_window_above_plasmon_eV": 0.72, "reflectance_percent": {"450 nm": 21, "550 nm": 63, "633 nm": 75, "650 nm": 77}, "permittivity_at_633_nm": {"ε1": -5.7, "ε2": 2.5}, "dip_in_reflectance": {"wavelength_nm": 410, "reflectance_percent": 2}, "interband_ε2": {"0.5 eV": 20, "0.75 eV": 6.0, "1 eV": 3.6, "1.25 eV": 2.6, "1.5 eV": 2.2, "2 eV": 2.0, "3 eV": 0.55, "5 eV": 5.1}, "plasmonic_quality_−ε1/ε2_at_633_nm": 2.3, "colour_CIELAB": {"L*": 83, "a*": -6, "b*": 46, "C*": 46}, "sunlight_absorbed_by_an_opaque_piece_percent": 28, "daylight_through_a_10_nm_film_percent": 77, "width_of_hyperbolic_range_eV": 0.0, "absorption_of_a_small_sphere_in_water_um2_per_um3": {"400 to 700 nm": 54, "700 to 1350 nm": 4.4}, "mean_interband_ε2_from_800_to_2500_nm": 5.2}, "ground_state": {"method": "r²SCAN", "program": "dft", "energy_above_hull_meV_per_atom": 42, "magnetic_order": "none"}, "notes_on_the_results": {"notes": ["The free electrons' plasma energy is 5.88 eV (5.9 along a, 6.3 along b and 5.5 along c). The plasmon is given for light polarised along b, where the crystal conducts best. With the transitions between bands, the lowest plasmon lies at 2.75 eV, where that polarisation's ε₁ rises through zero and ε₂, with the free electrons' part, is 1.0. By axis, the lowest plasmons are: 2.78 eV along a, 2.75 eV along b and 2.81 eV along c.", "Up to 8 eV, the mean ε₂ of the transitions between bands has a local peak of 8.3 at 5.6 eV. For light polarised along b, the ε₂ of the transitions between bands is already over 1 at 0.3 eV, the lowest energy that is looked at, so no onset is given. But it falls under 1 higher up. Counting only energies below 5 eV, it stays there longest from 2.64 eV, and that stretch ends at 3.48 eV. It stays under 1 from the plasmon up to 3.48 eV, which is a clear window of 0.72 eV.", "At 633 nm, depending on the polarisation, it reflects 76% along a, 75% along b and 74% along c, a contrast of 3 points by the unrounded values.", "Between 0.5 and 5 eV, a small sphere of it in water absorbs with its most prominent peak at 2.27 eV, where its cross-section for each volume is 117 μm² per μm³ and ε is −3.0 + 1.9i for the polarisation that absorbs most. The sphere's plasmon needs ε₁ near −3.5 and a small ε₂.", "The remaining notes are on the crystal's structure and ground state.", "Another structure of this formula, one from Alexandria in space group R-3m, lies 9 meV per atom below the crystal."]}, "run_times": {"this_property": ["r²SCAN single point with independent-particle optics (10 atoms, 336 k-points, 79 empty bands): 75 min on 4 vCPUs (AMD EPYC)."]}}